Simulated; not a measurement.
{"formula": "LiHF2", "space_group": "R-3m", "property": "Seebeck coefficient against doping and temperature", "of": {"carriers": "holes"}, "method": {"name": "Boltzmann equation at a constant relaxation time, on r²SCAN's bands with spin–orbit coupling", "program": "The DFT code and BoltzTraP2 26.3.1", "known_error": "In our only tests with gaps over 1 eV in r²SCAN, on three oxides and TiCoSb, whose gaps reach 2.2 eV, it fell short of all 14 measured coefficients, typically by a third."}, "notes": ["BoltzTraP2 interpolated the bands from 304 k-points that symmetry leaves distinct, and misses further points near the edges by about 1 meV.", "Each mass is that of one parabolic band with as many holes and the same conductivity or Seebeck coefficient.", "The values without an axis are for grains of all orientations side by side.", "While one sign of carrier conducts, the coefficient depends on how the relaxation time changes with energy, and not on its length. The second set of values has scattering in proportion to the density of states, which in doped crystals missed measurements by more, nearly always falling short, and sometimes had the wrong sign.", "Doping only moves the Fermi level in the static crystal's bands, which is crude at 10²¹ per cm³. Phonon drag and polarons are left out, and whether the crystal can be so doped or so heated isn't calculated.", "The remaining notes are on the crystal's structure and ground state.", "The gap of a halide in r²SCAN is typically 25 to 35% too narrow, by our tests."], "caution": "Some of these results are doubtful; see the notes after them.", "values": {"net_doping_per_cm3": [1e+18, 1e+19, 1e+20, 1e+21], "seebeck_coefficient_microvolt_per_K": {"300 K": [810, 612, 415, 225], "600 K": [904, 706, 507, 311], "900 K": [949, 751, 552, 355]}, "seebeck_coefficient_with_scattering_by_density_of_states_microvolt_per_K": {"300 K": [735, 537, 343, 169], "600 K": [840, 642, 444, 251], "900 K": [895, 697, 499, 303]}, "seebeck_coefficient_by_axis_microvolt_per_K": {"a": {"300 K": [807, 609, 411, 221], "600 K": [894, 696, 498, 301], "900 K": [937, 739, 541, 344]}, "c": {"300 K": [819, 621, 423, 234], "600 K": [922, 724, 526, 330], "900 K": [968, 770, 572, 374]}}, "conductivity_over_relaxation_time_1e18_per_ohm_m_s": {"300 K": [0.0056, 0.056, 0.56, 5.7], "600 K": [0.0057, 0.057, 0.57, 5.7], "900 K": [0.0053, 0.053, 0.53, 5.3]}, "conductivity_over_relaxation_time_by_axis_1e18_per_ohm_m_s": {"a": {"300 K": [0.0059, 0.059, 0.59, 5.9], "600 K": [0.0056, 0.056, 0.56, 5.6], "900 K": [0.005, 0.05, 0.5, 4.9]}, "c": {"300 K": [0.0051, 0.051, 0.51, 5.3], "600 K": [0.0058, 0.058, 0.58, 5.9], "900 K": [0.0059, 0.059, 0.59, 5.9]}}, "fermi_level_below_the_valence_band_top_eV": {"300 K": [-0.17, -0.11, -0.05, 0.02], "600 K": [-0.4, -0.28, -0.16, -0.04], "900 K": [-0.66, -0.48, -0.3, -0.12]}, "conductivity_mass_in_electron_masses": {"300 K": [5.0, 5.0, 5.0, 4.9], "600 K": [5.0, 5.0, 5.0, 5.0], "900 K": [5.3, 5.3, 5.3, 5.4]}, "seebeck_mass_in_electron_masses": {"300 K": [12, 12, 12, 12], "600 K": [12, 12, 12, 12], "900 K": [11, 11, 11, 11]}, "highest_power_factor_over_relaxation_time_1e10_W_per_m_K2_s": {"300 K": 29, "600 K": 55, "900 K": 66}, "doping_at_that_power_factor_per_cm3": {"300 K": 1e+21, "600 K": 1e+21, "900 K": 1e+21}, "seebeck_coefficient_at_that_power_factor_microvolt_per_K": {"300 K": 225, "600 K": 311, "900 K": 355}, "gap_of_these_bands_eV": 9.14}, "structure": {"cell": {"a": 2.959, "c": 13.106}, "sites": [["Li", "3a", 0, 0, 0], ["H", "3b", 0, 0, 0.5], ["F", "6c", 0, 0, 0.4134]], "relaxed_in": "r²SCAN", "starting_structure": "a calculated one from the Materials Project"}, "ground_state": {"method": "r²SCAN", "program": "dft", "energy_above_hull_meV_per_atom": 0, "magnetic_order": "none"}, "notes_on_the_results": {"notes": ["The holes are so heavy that they may hop rather than move in bands, which the calculation assumes.", "The bands have a gap of 9.14 eV, against a gap of 9.16 eV without spin–orbit coupling.", "Within 0.3 eV of their top, the valence bands have maxima at the zone-boundary point k = (0, 0, 1.5) (one valley), at the zone-boundary point k = (0, 0, 1.5) (one valley, 0.04 eV lower), at a point near k = (0.11, 0, 0.03) (one valley, 0.15 eV lower), at a point near k = (0, 0.09, 0.16) (6 valleys, 0.20 eV lower) and further off at other points. Here k is in the reciprocal axes of the conventional cell. Valleys with a barrier of under 15 meV between them count as one.", "The highest power factor is sought among the dopings of 10¹⁷ to 10²¹ per cm³ that give the coefficient the carriers' own sign, and leave the Fermi level within 0.5 eV of the gap. At 300, 600 and 900 K it is still rising at one of those limits."]}, "run_times": {"this_property": ["r²SCAN+SOC single point with band energies, 3 runs (4 atoms, 256 k-points): from 5 s (bands at 3 k-points) to 11 s (bands at 209 k-points) on 4 vCPUs (AMD EPYC), summing to 23 s.", "BoltzTraP2, band interpolation and Boltzmann transport (4 atoms, 6 bands, 304 irreducible k-points): 15 s on 4 vCPUs (AMD EPYC).", "BoltzTraP2, band interpolation and search for valleys (4 atoms, 6 bands, 304 irreducible k-points): 8 s on 4 vCPUs (AMD EPYC).", "Together these used 3.1 vCPU-minutes."]}}